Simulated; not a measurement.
{"formula": "TlSbS2", "space_group": "P-1", "property": "relaxed structure and ground state", "method": {"name": "PBEsol", "program": "dft", "in_general": "The crystal is relaxed with density functional theory in a plane-wave PAW code, using PBEsol, a GGA functional, with spin. DFT starts from a learned potential's guess (PET-MAD or PET-OMat) where that lies near the starting structure, and from the starting structure too where the guess goes far. A few collinear magnetic orders are tried wherever a moment survives, and the relaxation keeps the starting symmetry unless such an order lowers it. All this is at 0 K, for perfectly ordered crystals, without zero-point energy, spin–orbit coupling, a Hubbard U or long-range dispersion forces.", "caveats": ["Spin–orbit coupling, which is left out, may narrow or close this gap. In our tests on 202 insulators with thallium, pooled over methods from PBE and r²SCAN to hybrids and G₀W₀, it took 0.15 eV off the gap in the median, and up to 1.0."]}, "structure": {"cell": {"a": 6.056, "b": 6.279, "c": 11.676, "alpha": 102.53, "beta": 96.65, "gamma": 104.88}, "sites": [["Tl", "2i", 0.0636, 0.3045, 0.1649], ["Tl", "2i", 0.3998, 0.7181, 0.5823], ["Sb", "2i", 0.1059, 0.2242, 0.6577], ["Sb", "2i", 0.455, 0.7827, 0.0905], ["S", "2i", 0.0845, 0.1842, 0.4068], ["S", "2i", 0.1349, 0.2247, 0.8848], ["S", "2i", 0.481, 0.8043, 0.86], ["S", "2i", 0.482, 0.7787, 0.3259]], "relaxed_in": "PBEsol", "starting_structure": "a measured one from the Crystallography Open Database", "before_relaxation": {"space_group": "P-1", "cell": {"a": 6.123, "b": 6.293, "c": 11.838, "alpha": 101.34, "beta": 98.39, "gamma": 103.21}, "sites": [["Tl", "2i", 0.0616, 0.3084, 0.1619], ["Tl", "2i", 0.3944, 0.7154, 0.582], ["Sb", "2i", 0.0961, 0.2163, 0.6583], ["Sb", "2i", 0.4641, 0.7844, 0.093], ["S", "2i", 0.088, 0.18, 0.4044], ["S", "2i", 0.132, 0.221, 0.8806], ["S", "2i", 0.485, 0.811, 0.8603], ["S", "2i", 0.499, 0.778, 0.3231]]}}, "values": {"volume_Å3_per_atom": 25.75, "density_g_per_cm3": 6.29, "formation_energy_eV_per_atom": -0.331, "band_gap_eV": 1.0, "least_direct_gap_eV": 1.01, "magnetic_order": "none"}, "measured": ["Measured at an unlisted temperature: a = 6.123 Å, b = 6.293 Å, c = 11.838 Å, α = 101.34°, β = 98.39° and γ = 103.21° (Rey et al., Acta Crystallographica C, 1983; COD 9007704). The relaxed volume is 3.5% smaller. In the measured cell, the relaxed fractional coordinates put every atom within 0.12 Å of its measured place."], "notes_on_the_results": {"notes": ["Relaxed TlSbS₂: space group P-1, 16 atoms in the primitive cell, 25.75 Å³ per atom, 6.29 g/cm³", "Neighbours: Tl1 has 7 S at 3.04 to 3.60 Å and 2 Sb at 3.65 and 3.67 Å. Tl2 has 6 S at 2.97 to 3.45 Å, 1 Sb at 3.50 Å and 1 Tl at 3.55 Å [1 more S at 3.72 Å]. Sb1 has 4 S at 2.43 to 2.87 Å and 2 Tl at 3.50 and 3.67 Å [SbS₄, with angles of 84 to 175°]. Sb2 has 4 S (1 at 2.45, 1 at 2.48 and 2 at 2.74 Å) and 1 Tl at 3.65 Å [SbS₄, all to one side, with angles of 86 to 174°]. S1 has 2 Sb at 2.43 and 2.87 Å and 4 Tl at 3.01 to 3.45 Å. S2 and S4 have 2 Sb at 2.48 to 2.74 Å and 3 Tl at 2.97 to 3.60 Å. S3 has 2 Sb at 2.45 and 2.74 Å (93° apart) and 3 Tl (1 at 3.04, 1 at 3.13 and 1 at 3.16 Å). The shortest Sb–Sb distance is 3.74 Å.", "DFT ends in this structure both from the starting structure and from a learned potential's guess.", "Formation energy: −0.331 eV per atom, from hcp Tl (space group P6_3/mmc), rhombohedral Sb (space group R-3m) and orthorhombic S₈ (space group Fddd).", "Magnetism: no moments survive from a start with parallel spins.", "Band gap (PBEsol): 1.00 eV, indirect, from a point near k = (−0.45, 0.13, 0.14) to a point near k = (−0.46, 0.05, 0.18). At their nearest, the two edges' k-points lie 0.08 Å⁻¹ apart. The least direct gap is 1.01 eV, at a point near k = (−0.45, 0.1, 0.15). Spin–orbit coupling, which is left out, may narrow or close this gap. In our tests on 202 insulators with thallium, pooled over methods from PBE and r²SCAN to hybrids and G₀W₀, it took 0.15 eV off the gap in the median, and up to 1.0. Here k is in the reciprocal axes of the conventional cell."]}, "run_times": {"this_calculation": ["PBEsol single point, 2 runs (16 atoms, 24 k-points, spin-polarised): 44 to 50 s each on 4 vCPUs (Intel Xeon).", "PBEsol relaxation, 3 runs (16 atoms): from 7 s (18 k-points, 6 steps) to 15 s (108 k-points, 6 steps) on 16 vCPUs, summing to 31 s.", "PBEsol relaxation (16 atoms, 18 k-points, 6 steps): 26 s on 4 vCPUs (Intel Xeon).", "PBEsol single point with band energies, 2 runs (16 atoms, 24 k-points): 8 s (bands at 131 k-points) and 12 s (bands at 75 k-points) on 16 vCPUs.", "PBEsol single point with band energies, 2 runs (16 atoms, 24 k-points): 20 s (bands at 30 k-points) and 25 s (bands at 35 k-points) on 4 vCPUs (Intel Xeon).", "Together these used 25 vCPU-minutes."]}}